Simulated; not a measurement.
{"material": "amorphous Si₈₉Sr₁₁ oxynitride with 63% N", "family": "silicate glasses and oxynitrides", "design": {"base": "Si", "second": "Sr", "second_percent": 11, "third": null, "third_percent": 0, "fourth": null, "fourth_percent": 0, "nitrogen": 63}, "nominal_atomic_percent": {"N": 37.15, "O": 21.82, "Si": 36.52, "Sr": 4.51}, "method": "The learned potential PET-MAD-S 1.6 cooled 6 melts of about 102 atoms (starting temperature 3800 to 4200 K) at 83 to 93 K/ps, with its pressure corrected to DFT's, to 45% of their starting temperature, and then to 300 K in a few ps. r²SCAN+rVV10 then relaxed each glass's atoms and volume at 0 K. Springs kept the hot anions from pairing. So fast a quench leaves more disorder than a real glass has, and the composition may really crystallise or unmix. VASP then calculated the cells in r²SCAN+rVV10 at one k-point, without spin. A cell counts as relaxed if no force is over 0.15 eV/Å. A learned potential proposes how the ions follow a strain or a field, and directions in which it slides are pinned. That can leave one cell's modulus a fifth too high. The moduli are Voigt's averages, an upper bound. Neighbours are counted within 1.32 times the cation's usual distance to its three nearest anions, and their means are over the cations. The mean bond length averages each kind of bond's median. The formation energy is from the elements' crystals and molecules, whose runs had their own cutoff and k-meshes, with no correction. The electrons' responses are plain r²SCAN's. The spectrum is of independent electrons on a finer mesh, with the empty bands raised by HSE06's shift. Tauc's line is fitted where α is 30,000 to 200,000 per cm, and no gap is given where it ends well below the cells' lowest transitions. The index is at 633 nm, from ε∞ in a finite field, with that spectrum's dispersion.", "check_against_measurements": {"summary": "Against measurements on dense films and bulk glasses of oxides and oxynitrides, this method's mean error, and its root-mean-square error in a change, were: density 1% low and 5% (45 cases); Young's modulus 18% low and 21% (29 cases); index 1% high and 3% (34 cases); dielectric constant κ 3% low and 37% (76 cases); Tauc gap 13% low and 23% (31 cases, and 1 with no value). Over amorphous materials of all sorts, they were 1% high and 2% for 50 bond lengths, and 1% high and 13% for 53 coordination numbers. No formation energy or thermal conductivity was compared.", "properties": {"density": {"bar": "met", "least_change_taken_as_resolved": "12%"}, "Young's modulus": {"bar": "missed, with an error in a change of 21% (23% among films), against a bar of 11% and 64% for predicting no change", "least_change_taken_as_resolved": "26%"}, "refractive index": {"bar": "missed, with an error in a change of 4.1% among films, against a bar of 3.5% and 19% for predicting no change", "least_change_taken_as_resolved": "7%"}, "dielectric constant κ": {"bar": "missed, with an error in a change of 37% (45% among films), against a bar of 15% and 90% for predicting no change", "least_change_taken_as_resolved": "45%"}, "Tauc gap": {"bar": "missed, with an error in a change of 23%, against a bar of 9% and 39% for predicting no change", "least_change_taken_as_resolved": "26%"}, "mean bond length": {"bar": "missed, with an error in a change of 2.7% among films, against a bar of 2% and 22% for predicting no change", "least_change_taken_as_resolved": "4%"}, "mean coordination number": {"bar": "missed, with an error in a change of 13% (15% among films), against a bar of 10% and 69% for predicting no change", "least_change_taken_as_resolved": "17%"}}}, "density_g_per_cm3": {"mean": 3.021, "standard_error": 0.058, "cells": 6}, "youngs_modulus_gpa": {"mean": 146.596, "standard_error": 6.113, "cells": 6}, "refractive_index": {"mean": 1.858, "standard_error": 0.012, "cells": 4}, "static_dielectric_constant": {"mean": 8.461, "standard_error": 0.129, "cells": 4}, "tauc_gap_ev": {"mean": 4.726, "standard_error": 0.213, "cells": 4}, "mean_coordination": {"mean": 4.332, "standard_error": 0.022, "cells": 6}, "mean_bond_length_angstrom": {"mean": 1.902, "standard_error": 0.006, "cells": 6}, "formation_energy_ev_per_atom": {"mean": -1.753, "standard_error": 0.008, "cells": 6}, "reuss_lower_bound_on_youngs_modulus_gpa": 139.989, "neighbours": {"N": {"Si": {"number": 2.761, "median_distance_angstrom": 1.737}, "Sr": {"number": 0.513, "median_distance_angstrom": 2.772}}, "O": {"Si": {"number": 1.947, "median_distance_angstrom": 1.642}, "Sr": {"number": 0.632, "median_distance_angstrom": 2.731}}, "Si": {"N": {"number": 2.811, "median_distance_angstrom": 1.737}, "O": {"number": 1.167, "median_distance_angstrom": 1.642}}, "Sr": {"N": {"number": 4.143, "median_distance_angstrom": 2.772}, "O": {"number": 3.0, "median_distance_angstrom": 2.731}}}, "spectrum": {"note": "Near and below the gap it includes the defect states that so fast a quench leaves.", "photon_energy_ev": [3.7, 4.2, 4.7, 5.2, 5.7, 6.2, 6.7, 7.2, 7.7], "epsilon_2": [0.001, 0.022, 0.064, 0.185, 0.327, 0.624, 1.112, 1.659, 2.169]}, "notes_on_the_results": {"remarks": ["HSE06's highest filled and lowest empty levels at Γ, which may be a defect's, lie 4.03, 3.97, 4.47, 3.39 eV apart in the cells. It puts the six levels on each side of the gap 0.93 eV further apart, on average, than r²SCAN does.", "Tauc's line is fitted to the cells' mean r²SCAN spectrum of independent electrons, raised by that much, where α is 30,000 to 200,000 cm⁻¹. α first reaches 10,000 cm⁻¹ at 4.85 eV and 100,000 cm⁻¹ at 6.30 eV.", "The cells' own indices are 1.852, 1.832, 1.888, 1.859, and those cells' mean density is 3.090 g/cm³."]}, "run_times": ["melt and quench on the learned potential PET-MAD-S 1.6 (with VASP's single points, to correct its pressure), 6 runs (98 to 103 atoms): 4,886 to 5,483 s each on 4 vCPUs (AMD EPYC).", "r²SCAN+rVV10 relaxation in VASP, 6 runs (98 to 103 atoms): 187 to 1,903 s each on 16 vCPUs (AMD EPYC, Intel Xeon).", "r²SCAN response to a field in VASP, 4 runs (98 to 102 atoms): 1,285 to 1,693 s each on 16 vCPUs (AMD EPYC).", "r²SCAN+rVV10 force constants in VASP, 4 runs (98 to 102 atoms): 441 to 693 s each on 16 vCPUs (AMD EPYC, Intel Xeon).", "r²SCAN+rVV10 elastic constants in VASP, 6 runs (98 to 103 atoms): 539 to 1,366 s each on 16 vCPUs (AMD EPYC, Intel Xeon).", "HSE06 levels in VASP, 4 runs (98 to 102 atoms): 139 to 166 s each on 16 vCPUs (AMD EPYC).", "r²SCAN optical spectrum in VASP, 4 runs (98 to 102 atoms): 589 to 737 s each on 16 vCPUs (AMD EPYC, Intel Xeon).", "r²SCAN response to a field in VASP (again, by damped steps, as the Born charges had missed their sum rule) (98 atoms): 1,887 s on 16 vCPUs (AMD EPYC)."]}